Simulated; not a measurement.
{"formula": "LaRh2Ge2", "space_group": "I4/mmm", "property": "dilute substitutional solute", "of": {"solute": "Ir"}, "method": {"name": "r²SCAN supercell, relaxed in a fixed cell and corrected for its strain", "program": "dft", "known_error": "In pure non-magnetic metals, plain r²SCAN missed 22 measured heats of solution by 0.13 eV on average and up to 0.5, 32 changes of volume by 0.6 Å³ and up to 3.8, with transition metals' the worst, and 18 bindings with a vacancy by 0.07 eV and up to 0.2, and all three heats at saturation were 0.3 to 0.7 eV too high; no compound was checked."}, "notes": ["One atom of Ir took the place of one of Rh or Ge or La in a supercell of 50 atoms that repeats every 9.4 Å, and the atoms were relaxed in the fixed cell. Each of three unlike sites was calculated."], "caution": "Some of these results are doubtful; see the notes after them.", "structure": {"cell": {"a": 4.19, "c": 10.648}, "sites": [["La", "2a", 0, 0, 0], ["Rh", "4d", 0, 0.5, 0.25], ["Ge", "4e", 0, 0, 0.3714]], "relaxed_in": "r²SCAN", "starting_structure": "a calculated one from the Materials Project"}, "values": {"replaces": "Rh", "heat_of_solution_from_its_element_eV": -0.88, "chemical_potential_of_the_replaced_atom_for_that_heat_from_its_element_eV": -1.11, "heat_of_solution_at_saturation_eV": 0.0, "change_of_volume_Å3_per_solute_atom": 0.0}, "ground_state": {"method": "r²SCAN", "program": "dft", "energy_above_hull_meV_per_atom": 0, "magnetic_order": "none"}, "notes_on_the_results": {"notes": ["Its heat of solution on Rh is −0.88 eV, counted from fcc Ir (space group Fm-3m), so dissolving it gives off heat. That is for the growth of the host that favours the solute most, with a chemical potential, counted from the element at 0 K, of −1.11 eV for Rh, in equilibrium with solid LaRhGe₂ from the Materials Project. The heat would be −0.14 eV on Ge and 1.53 eV on La, in the growth that favours each. So those differences needn't be site preferences. The Ir prefers the site of Rh to that of Ge by 1.34 eV where the host is grown poorest in Rh, the site of Rh to that of Ge by 0.26 eV where it is poorest in Ge, and the site of Rh to that of Ge by 1.54 eV where it is poorest in La. At saturation the heat on Rh is 0.00 eV, with chemical potentials, counted from the elements at 0 K, of −0.40 eV for Ir and −0.63 eV for Rh, in equilibrium with solid La₂RhIr₃Ge₄ from Alexandria. That heat depends on how stable solid La₂RhIr₃Ge₄ really is, for which only a predicted structure was used. With little or no cost even then, it may dissolve far beyond the dilute limit, or form a compound that isn't listed.", "With the Ir on Rh, relaxing moves the nearest atoms: 4 Ge by under 0.01 Å. The Ir stays on the site, and as nearest neighbours has 4 Ge at 2.47 Å. By the cell's stress and the host's bulk modulus, each atom of Ir would hardly change the crystal's volume, by 0.0 Å³. The Ir has next to no moment.", "On Ge the Ir would change the volume by +1.6 Å³, and has 1 Ge at 2.37 Å and 4 Rh at 2.73 Å. On La it would change the volume by −2.8 Å³, ends 1.42 Å off the site, and has 4 Ge at 2.56 Å, 1 La at 2.80 Å and 2 Rh at 2.86 Å.", "No site between the atoms was calculated. Each cell was relaxed again after the Ir had been pushed 0.3 Å off its place, so that no symmetry could hold it. That lowered the cell's energy by 1.40 eV for the lone Ir on La, and the results above are for that form. A lower form may still have been missed. Zero-point motion and the entropy of vibrations are left out.", "The remaining notes are on the crystal's structure and ground state.", "Learned potentials relaxed some other structures of this formula and put them higher, and DFT didn't calculate them, so one may still be lower."]}, "run_times": {"this_property": ["Choice of a supercell: 3 s on 16 vCPUs (AMD EPYC).", "r²SCAN single point, 11 runs: from 23 s (5 atoms, 1,680 k-points) to 5.6 min (50 atoms, 168 k-points) on 16 vCPUs (AMD EPYC), summing to 24 min.", "r²SCAN relaxation in a fixed cell, 10 runs (50 atoms, 18 k-points): from 29 s (4 steps) to 2.3 min (10 steps) on 16 vCPUs (AMD EPYC), summing to 11 min.", "Together these used 9.4 vCPU-hours.", "Its runs, timed or not, include those on the perfect crystal, but not any shared ones behind its elements' energies and its competing phases."]}}